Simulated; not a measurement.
{"formula": "Y2Ni4Al3", "space_group": "Cmce", "property": "optical response and colour of a metal", "method": {"name": "r²SCAN", "program": "dft", "known_error": "In our tests on 21 metals, its reflectance near 633 nm missed the measured one by 4 percentage points in the median, but by 19 to 28 in copper, TiN and AuAl₂, and in an earlier test by 38 in VN."}, "notes": ["The spectrum is that of independent particles, without local fields or spin–orbit coupling. The free electrons' damping isn't calculated, but taken as 0.1 eV. The transitions between bands are smeared by 0.1 eV, and their lifetimes, which would smooth peaks and dips, are left out.", "A reflectance is a flat surface's at normal incidence, and the colour is that of its mirror reflection in daylight. They and ε are means over polarisations. The film is free-standing and has that mean ε, and the sunlight is AM1.5G. The sphere is far smaller than the wavelength, and a value for a range is a mean over photon energy.", "The lowest plasmon is taken as the first energy at which ε₁ rises through zero with an ε₂ under 2, or under 5 if that zero is sharp. The strongest peak of energy loss can lie far higher. Over 8 eV ε₁ often grazes zero, so the plasmon can be many eV wide, and another zero could have counted. Its energy hasn't been tested against measurement."], "structure": {"cell": {"a": 5.408, "b": 15.11, "c": 6.906}, "sites": [["Y", "8f", 0, 0.1048, 0.4151], ["Ni", "8e", 0.25, 0.4285, 0.25], ["Ni", "8f", 0, 0.1717, 0.0103], ["Al", "4a", 0, 0, 0], ["Al", "8e", 0.25, 0.2663, 0.25]], "relaxed_in": "r²SCAN", "starting_structure": "a calculated one from the Alexandria database"}, "values": {"unscreened_plasma_energy_of_free_electrons_eV": 3.3, "least_unscreened_plasma_energy_over_polarisations_eV": 2.96, "polarisation_of_plasmon_and_onset": "along b", "lowest_plasmon_eV": 14.79, "interband_onset_eV": null, "reflectance_percent": {"450 nm": 49, "550 nm": 56, "633 nm": 58, "650 nm": 58}, "permittivity_at_633_nm": {"ε1": -4.2, "ε2": 20}, "interband_ε2": {"0.5 eV": 82, "0.75 eV": 55, "1 eV": 37, "1.25 eV": 26, "1.5 eV": 21, "2 eV": 19, "3 eV": 11, "5 eV": 7.2}, "plasmonic_quality_−ε1/ε2_at_633_nm": 0.21, "colour_CIELAB": {"L*": 80, "a*": 0, "b*": 6, "C*": 6}, "sunlight_absorbed_by_an_opaque_piece_percent": 39, "daylight_through_a_10_nm_film_percent": 26, "width_of_hyperbolic_range_eV": 0.0, "absorption_of_a_small_sphere_in_water_um2_per_um3": {"400 to 700 nm": 19, "700 to 1350 nm": 5.6}, "mean_interband_ε2_from_800_to_2500_nm": 40}, "ground_state": {"method": "r²SCAN", "program": "dft", "energy_above_hull_meV_per_atom": 51, "magnetic_order": "none"}, "notes_on_the_results": {"notes": ["The free electrons' plasma energy is 3.30 eV (3.0 along a, 3.7 along b and 3.2 along c). The plasmon is given for light polarised along b, where the crystal conducts best. That polarisation's ε₁ first rises through zero at 2.79 eV, but with an ε₂ of 10 that is too damped to count as a plasmon. The lowest zero that is sharp, or has little loss, is the plasmon at 14.79 eV.", "For light polarised along b, the ε₂ of the transitions between bands is already over 1 at 0.3 eV, the lowest energy that is looked at, so no onset is given. A clear window, in which it stays under 1 just above the plasmon, is looked for only where the plasmon lies under 5 eV.", "At 633 nm, depending on the polarisation, it reflects 58% along a, 60% along b and 57% along c, a contrast of 3 points.", "The absorption of a small sphere of it in water has no strong, clear peak between 0.5 and 5 eV, but rises to 69 μm² per μm³ by 5 eV. The sphere's plasmon needs ε₁ near −3.5 and a small ε₂.", "From 2.80 eV to 2.93 eV, ε₁ is negative for one polarisation and positive for another, and that is the widest of several such stretches. But to count as hyperbolic it has to be larger in size than ε₂ in both, and no such range is 0.05 eV wide. Within that stretch it comes nearest at 2.84 eV, where ε is −1.8 + 11i along a, 0.23 + 11i along b and −3.8 + 13i along c."]}, "run_times": {"this_property": ["r²SCAN single point with independent-particle optics (18 atoms, 216 k-points, 108-point k-mesh for the optics, 250 bands, k·p interpolation between the k-points): 2.4 min on 4 vCPUs (Intel Xeon 6975P-C)."]}}